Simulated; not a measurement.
{"formula": "CH3NH3F", "space_group": "R3m", "property": "effective masses", "method": {"name": "r²SCAN+rVV10 without spin–orbit coupling or phonons, as the bare bands' conductivity masses, averaged over each edge's carriers at 300 K", "program": "The DFT code and BoltzTraP2 26.3.1"}, "notes": ["A carrier's mass is the harmonic mean over directions.", "The distance to the next band is the least at one k-point, among the states within 0.1 eV of the edge.", "Coordinates of k are in the reciprocal axes of the conventional cell.", "The remaining notes are on the crystal's structure and ground state.", "In a crystal of molecules, the gap in r²SCAN+rVV10 was typically 35 to 45% narrower than by G₀W₀ in our tests."], "caution": "Some of these results are doubtful; see the notes after them.", "structure": {"cell": {"a": 4.421, "c": 12.953}, "sites": [["C", "3a", 0, 0, 0], ["H", "9b", 0.1291, 0.8709, 0.141], ["H", "9b", 0.1995, 0.8005, 0.638], ["N", "3a", 0, 0, 0.1143], ["F", "3a", 0, 0, 0.5013]], "relaxed_in": "r²SCAN+rVV10", "starting_structure": "a calculated one from the Open Quantum Materials Database"}, "values": {"electron_mass_mₑ": 0.94, "electron_masses_by_direction_mₑ": {"in the ab plane": 0.65, "along c": 6.7}, "electron_density_of_states_mass_mₑ": 1.8, "effective_density_of_conduction_states_at_300_K_per_cm3": 6.2e+19, "conduction_bottom_at": "Γ", "distance_to_the_next_conduction_band_eV": 2.36, "hole_mass_mₑ": 4.3, "hole_masses_by_direction_mₑ": {"in the ab plane": 4.5, "along c": 3.9}, "hole_density_of_states_mass_mₑ": 12, "effective_density_of_valence_states_at_300_K_per_cm3": 1.1e+21, "valence_top_at": "zone-boundary point k = (0.5, 0, 0.5)", "distance_to_the_next_valence_band_eV": 0.22}, "ground_state": {"method": "r²SCAN+rVV10", "program": "dft", "energy_above_hull_meV_per_atom": 72, "magnetic_order": "none"}, "notes_on_the_results": {"notes": ["The remaining notes are on the crystal's structure and ground state.", "Learned potentials relaxed some other structures of this formula and put them higher, and DFT didn't calculate them, so one may still be lower."], "on_the_method": {"known_error": "We have no test on crystals of molecules or on bands as narrow as its holes', whose masses depend strongly on the functional, and whose real carriers often hop as small polarons."}}, "run_times": {"this_property": ["r²SCAN+rVV10 single point with band energies, 3 runs (9 atoms, 5×5×5 k-mesh): from 6 s (bands at 1 k-point) to 10 s (bands at 195 k-points) on 4 vCPUs (Intel Xeon), summing to 24 s.", "r²SCAN+rVV10 single point with band energies, 3 runs (9 atoms, 5×5×5 k-mesh): from 8 s (bands at 296 k-points) to 8 s (bands at 320 k-points) on 16 vCPUs (Intel Xeon), summing to 24 s.", "BoltzTraP2, band interpolation and Boltzmann transport (9 atoms, 3 bands, 545 irreducible k-points): 8 s on 4 vCPUs (Intel Xeon).", "Together these used 8.5 vCPU-minutes."]}}